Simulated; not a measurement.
{"formula": "Ti3AlC4", "space_group": "Pm-3m", "property": "surface energy and work function", "of": {"face": "(2 1 0)", "terminations": ["Ti2C2, with TiAlC2 at 0.96 Å beneath it as cut", "TiAlC2, with Ti2C2 at 0.96 Å beneath it as cut"]}, "method": {"name": "r²SCAN on a slab", "program": "dft", "known_error": "In our r²SCAN tests, work functions were 0.2 eV too low on average and up to 0.7 (37 faces of 16 crystals), and five elements' mean surface energies within 21% of measurement; compounds' are untested."}, "notes": ["The surface stress is rough: in our test on one face of a metal, it went from 0.8 to 1.9 N/m with the mesh and the thickness.", "The cut breaks 24.0 Ti–Al (3.05 Å), 24.0 Ti–Ti (3.05 Å), 21.6 Ti–C (2.16 Å) and 7.2 Al–C (2.16 Å) bonds per nm², for the two new faces together.", "The slab's two sides differ, so its energy and stress are their means, and any pair of numbers is in the order of the terminations.", "The slab is bare and stoichiometric. A learned potential (PET-OMat) chose its cut and starting positions, from which r²SCAN relaxed it, with its middle held. A reconstruction may have been missed, and no other thickness was tried."], "values": {"mean_surface_energy_J_per_m2": 2.49, "work_function_eV": [4.2, 4.79], "mean_tensile_surface_stress_averaged_over_directions_N_per_m": 1.5, "outer_atoms_move_out_from_slab_middle_A": [{"Ti": -0.11, "C": -0.06}, {"Al": -0.2, "C": 0.02, "Ti": -0.1}]}, "structure": {"cell": {"a": 4.314}, "sites": [["Ti", "3c", 0, 0.5, 0.5], ["Al", "1a", 0, 0, 0], ["C", "1b", 0.5, 0.5, 0.5], ["C", "3d", 0.5, 0, 0]], "relaxed_in": "r²SCAN", "starting_structure": "an ordered model of a disordered alloy, made by putting other elements into a structure from the Materials Project or the Crystallography Open Database and relaxing it with the learned potential PET-OMat", "slab": {"atoms": 48, "thickness_A": 11.6, "surface_cell": {"a": 4.31, "b": 9.65, "gamma": 90.0}}}, "ground_state": {"method": "r²SCAN", "program": "dft", "energy_above_hull_meV_per_atom": 233, "magnetic_order": "none"}, "notes_on_the_results": {"notes": ["Another cut of this face gives 2.15 J/m², as the mean of its two sides."]}, "run_times": {"this_property": ["The learned potential PET-OMat, first guess at the structure, which DFT may not use (8 atoms): 12 s on 4 vCPUs (AMD EPYC).", "The learned potential PET-OMat, screening and relaxations of candidate slabs, 3 runs (at most 112 atoms): from 48 s (1 face) to 86 s (7 faces) on 16 vCPUs (Intel Xeon), summing to 3.1 min.", "r²SCAN relaxation in a fixed cell, 4 runs (cell with vacuum): from 9 s (24 atoms, 81 k-points, 5 steps) to 1.7 min (48 atoms, 36 k-points, 12 steps) on 16 vCPUs (AMD EPYC), summing to 3.2 min.", "r²SCAN single point, 4 runs (cell with vacuum): from 12 s (24 atoms, 169 k-points) to 66 s (48 atoms, 78 k-points) on 16 vCPUs (AMD EPYC), summing to 2.8 min.", "r²SCAN single point, 3 runs (8 atoms): from 16 s (2,704 k-points) to 35 s (2,652 k-points) on 4 vCPUs (AMD EPYC), summing to 85 s.", "Together these used 2.5 vCPU-hours.", "These runs were for 4 cuts of its faces together."]}}